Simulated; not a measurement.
{"formula": "C10H9NO3", "space_group": "P-1", "property": "effective masses", "method": {"name": "r²SCAN+rVV10 without spin–orbit coupling or phonons, as the bare bands' conductivity masses, averaged over each edge's carriers at 300 K", "program": "The DFT code and BoltzTraP2 26.3.1"}, "notes": ["A carrier's mass is the harmonic mean over directions.", "The distance to the next band is the least at one k-point, among the states within 0.1 eV of the edge.", "Values are capped at 50 mₑ. A heavier mass is only rough, and the interpolation's noise can make it far too light.", "Coordinates of k are in the reciprocal axes of the conventional cell.", "The remaining notes are on the crystal's structure and ground state.", "In a crystal of molecules, the gap in r²SCAN+rVV10 was typically 35 to 45% narrower than by G₀W₀ in our tests."], "caution": "Some of these results are doubtful; see the notes after them.", "structure": {"cell": {"a": 5.9, "b": 7.273, "c": 10.082, "alpha": 96.87, "beta": 95.84, "gamma": 101.8}, "sites": [["C", "2i", 0.0456, 0.0142, 0.2949], ["C", "2i", 0.1093, 0.3188, 0.7592], ["C", "2i", 0.0696, 0.838, 0.2369], ["C", "2i", 0.1285, 0.7649, 0.5915], ["C", "2i", 0.1548, 0.9657, 0.648], ["C", "2i", 0.2117, 0.2063, 0.315], ["C", "2i", 0.307, 0.2985, 0.6986], ["C", "2i", 0.2815, 0.2635, 0.1818], ["C", "2i", 0.3333, 0.1208, 0.6432], ["C", "2i", 0.4436, 0.764, 0.9696], ["H", "2i", 0.09, 0.4577, 0.802], ["H", "2i", 0.1534, 0.465, 0.4261], ["H", "2i", 0.2248, 0.82, 0.1926], ["H", "2i", 0.2827, 0.8151, 0.968], ["H", "2i", 0.373, 0.2064, 0.3798], ["H", "2i", 0.4065, 0.6121, 0.9742], ["H", "2i", 0.4409, 0.4229, 0.6931], ["H", "2i", 0.4287, 0.1618, 0.9452], ["H", "2i", 0.4865, 0.1062, 0.5956], ["O", "2i", 0.1834, 0.3531, 0.1106], ["O", "2i", 0.2655, 0.6936, 0.5278], ["O", "2i", 0.4698, 0.1975, 0.1553], ["N", "2i", 0.0794, 0.329, 0.3799]], "relaxed_in": "r²SCAN+rVV10", "starting_structure": "a measured one from the Crystallography Open Database"}, "values": {"electron_mass_mₑ": 3.2, "electron_masses_by_direction_mₑ": {"along b": 1.2, "at 10° from c": 15, "at 7° from the normal to the bc plane": "over 50"}, "electron_density_of_states_mass_mₑ": 6.1, "effective_density_of_conduction_states_at_300_K_per_cm3": 3.8e+20, "conduction_bottom_at": "zone-boundary point k = (0, 0, 0.5)", "distance_to_the_next_conduction_band_eV": 0.08, "hole_mass_mₑ": 7.9, "hole_masses_by_direction_mₑ": {"at 3° from a": 6.3, "at 21° from b": 7.1, "at 18° from the normal to the ab plane": 13}, "hole_density_of_states_mass_mₑ": 9.0, "effective_density_of_valence_states_at_300_K_per_cm3": 6.7e+20, "valence_top_at": "near k = (−0.14, 0.14, 0.08)", "distance_to_the_next_valence_band_eV": 0.02}, "ground_state": {"method": "r²SCAN+rVV10", "program": "dft", "energy_above_hull_meV_per_atom": 195, "magnetic_order": "none"}, "notes_on_the_results": {"notes": ["Electrons, whose edge lies at the zone-boundary point k = (0, 0, 0.5): 1.19 mₑ along b, 14.6 at 10° from c and 51 at 7° from the normal to the bc plane, with a harmonic mean of 3.23. Their density-of-states mass, with all bands and valleys, is 6.10 mₑ. At the edge's own wavevector, the next band lies 0.30 eV higher. Among the states within 0.1 eV of the edge, that vertical distance falls to about 0.08 eV.", "HSE06 puts the valence top at Γ, so the holes' masses may differ from these.", "The remaining notes are on the crystal's structure and ground state.", "Its volume ends 7% smaller than in the measured structure from which it began. The calculation leaves out thermal and zero-point expansion."], "on_the_method": {"known_error": "We have no test on crystals of molecules or on bands as narrow as its electrons' and holes', whose masses depend strongly on the functional, and whose real carriers often hop as small polarons."}}, "run_times": {"this_property": ["r²SCAN+rVV10 single point with band energies, 6 runs (46 atoms, 24 k-points): from 8 s (bands at 1 k-point) to 60 s (bands at 320 k-points) on 16 vCPUs, summing to 2.2 min.", "BoltzTraP2, band interpolation and Boltzmann transport (46 atoms, 7 bands, 596 irreducible k-points): 8 s on 4 vCPUs (Intel Xeon).", "Together these used 37 vCPU-minutes."]}}